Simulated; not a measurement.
{"formula": "LaPd7Cu5", "space_group": "Imm2", "property": "Bader charges", "method": {"name": "r²SCAN, with Bader's analysis of the density", "program": "our DFT code", "known_error": "In our tests on over 100 crystals, our DFT code's and VASP's mean charges of an element differed by 0.01 e in the median, and by about 0.3 e at most, in perchlorates, where our DFT code's match a calculation with all the electrons."}, "notes": ["Sites are numbered by element in the order of the structure's list, and are given only where an element's atoms differ by 0.05 e or more.", "A Bader charge is not an oxidation state: in a salt it's usually smaller, and in an alloy it also counts how the atoms share the space.", "Our own script averages the atoms' charges, and gives any maximum of the density on a bond between two like atoms of a non-metal or metalloid to those atoms.", "Electrons between the atoms, as in an electride, count as an atom's unless the density has a maximum there."], "structure": {"cell": {"a": 4.999, "b": 8.738, "c": 8.884}, "sites": [["La", "2a", 0, 0, 0], ["Pd", "2a", 0, 0, 0.3464], ["Pd", "2a", 0, 0, 0.6502], ["Pd", "2b", 0, 0.5, 0.7241], ["Pd", "4d", 0, 0.2903, 0.4931], ["Pd", "4d", 0, 0.3457, 0.9989], ["Cu", "2b", 0, 0.5, 0.2613], ["Cu", "8e", 0.2493, 0.2538, 0.2463]], "relaxed_in": "r²SCAN", "starting_structure": "a calculated one from the Alexandria database"}, "values": {"mean_charges_e": {"La": 1.64, "Pd": -0.3, "Cu": 0.1}, "charges_of_unlike_sites_e": {"Pd1": -0.22, "Pd2": -0.29, "Pd3": -0.35, "Pd4": -0.39, "Pd5": -0.25}, "mean_basin_volumes_Å3": {"La": 19.2, "Pd": 16.6, "Cu": 11.7}}, "ground_state": {"method": "r²SCAN", "program": "our DFT code", "energy_above_hull_meV_per_atom": 1, "magnetic_order": "none"}, "run_times": {"this_property": ["Our DFT code, r²SCAN single point with Bader charges (13 atoms, 500 k-points): 40 s on 16 vCPUs (AMD EPYC)."]}}